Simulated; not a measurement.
{"formula": "Mg3NF3", "space_group": "Pm-3m", "property": "lattice thermal conductivity", "of": {"temperature_K": 300}, "method": {"name": "the phonons' Boltzmann equation with three-phonon, four-phonon and isotope scattering, and wave-like tunnelling between branches, on forces from r²SCAN", "program": "The DFT code, phono3py 4.13 and FourPhonon 1.3, with our own scripts for the force constants", "known_error": "In our test of r²SCAN near 300 K on 44 crystals that are bonded in three dimensions, it lay typically 13% above single crystals' measured values and 50% above polycrystals', and one in ten was off by a factor of 2."}, "notes": ["The crystal is taken as perfectly ordered, and any mixing of its elements on one kind of site, as in a solid solution, would usually lower the conductivity, and greatly if their masses differ widely.", "The conductivity is a mean over directions, for the perfect lattice as it is at 0 K, whether or not that survives to this temperature.", "The force constants were fitted to the forces in 70 randomly displaced supercells, with Born charges found by perturbation theory with r²SCAN.", "The strongest bonds set the cubic forces' share, which says little of a loosely held atom.", "The carriers' medians are weighted by the heat that each mode carries, and that of the free path needn't be the product of the other two. These medians follow whichever modes still carry the heat, so more scattering can raise them.", "Branches are counted from the lowest at each wavevector.", "The phonons' mesh has 1,331 wavevectors, and a listed mode's share of the heat is that of all its equivalent wavevectors together. The modes nearest Γ also stand for the longer waves that the mesh misses, so their shares, and those of the lowest frequencies, depend on the mesh. The four-phonon rates are sampled at random, so the lifetime and share of a mode that is scattered mostly that way can be far off.", "Tunnelling between branches is in the conductivity, and is left out of the shares of the heat and of the medians.", "The grains' walls are taken to scatter every phonon.", "Wavevectors q are in the reciprocal axes of the conventional cell.", "The remaining notes are on the crystal's structure and ground state.", "The gap in r²SCAN is typically 20 to 30% too narrow, by our tests."], "values": {"conductivity_W_per_m_K": 19, "isotopically_pure_conductivity_W_per_m_K": 20, "conductivity_in_100_nm_grains_W_per_m_K": 12, "frequency_below_which_heat_is_carried_in_100_nm_grains_cm-1": {"50%": 182, "90%": 331}, "percent_of_heat_by_the_lowest_three_branches_in_100_nm_grains": 53, "lattice_thermal_diffusivity_mm2_per_s": 6.2, "isochoric_heat_capacity_MJ_per_m3_K": 3.1, "heat_carriers": {"median_free_path_nm": 34, "median_speed_km_per_s": 4.6, "median_lifetime_ps": 7.0, "percent_of_heat_capacity_that_carries_half_the_heat": 1.0}, "frequency_below_which_heat_is_carried_cm-1": {"50%": 113, "90%": 268}, "percent_of_heat_by_frequency_cm-1": {"0 to 50": 19, "50 to 100": 24, "100 to 150": 17, "150 to 200": 13, "200 to 250": 14, "250 to 300": 6, "300 to 350": 2, "350 to 400": 3, "over 400": 3}, "percent_of_heat_by_branch": {"1": 18, "2": 38, "3": 15, "4": 4, "5": 4, "6": 5, "7 to 21": 17}, "modes_that_carry_the_most_heat": [{"branch": 2, "at": "q = (1/11, 0, 0)", "equivalent_wavevectors": 6, "frequency_cm-1": 39, "speed_km_per_s": 5.2, "lifetime_ps": 140, "percent_of_heat": 9.5}, {"branch": 1, "at": "q = (1/11, 0, 0)", "equivalent_wavevectors": 6, "frequency_cm-1": 39, "speed_km_per_s": 5.2, "lifetime_ps": 140, "percent_of_heat": 9.5}, {"branch": 2, "at": "q = (1/11, 1/11, 0)", "equivalent_wavevectors": 12, "frequency_cm-1": 55, "speed_km_per_s": 5.3, "lifetime_ps": 70, "percent_of_heat": 8.4}, {"branch": 2, "at": "q = (2/11, 1/11, 0)", "equivalent_wavevectors": 24, "frequency_cm-1": 85, "speed_km_per_s": 4.9, "lifetime_ps": 33, "percent_of_heat": 5.2}, {"branch": 3, "at": "q = (1/11, 1/11, 0)", "equivalent_wavevectors": 12, "frequency_cm-1": 86, "speed_km_per_s": 7.8, "lifetime_ps": 10, "percent_of_heat": 2.6}, {"branch": 3, "at": "q = (1/11, 1/11, 1/11)", "equivalent_wavevectors": 8, "frequency_cm-1": 106, "speed_km_per_s": 7.7, "lifetime_ps": 13, "percent_of_heat": 2.0}, {"branch": 3, "at": "q = (2/11, 1/11, 1/11)", "equivalent_wavevectors": 24, "frequency_cm-1": 140, "speed_km_per_s": 6.2, "lifetime_ps": 7.0, "percent_of_heat": 1.7}, {"branch": 2, "at": "q = (3/11, 1/11, 0)", "equivalent_wavevectors": 24, "frequency_cm-1": 113, "speed_km_per_s": 4.2, "lifetime_ps": 15, "percent_of_heat": 1.6}], "heat_capacity_weighted_anharmonic_linewidth_percent_of_frequency": 1.6, "cubic_forces_at_classical_thermal_displacements_percent_of_harmonic": 14, "four_phonon_percent_of_heat_carrying_phonons_scattering": 16, "tunnelling_percent_of_conductivity": 3}, "structure": {"cell": {"a": 4.205}, "sites": [["Mg", "3c", 0, 0.5, 0.5], ["N", "1b", 0.5, 0.5, 0.5], ["F", "3d", 0.5, 0, 0]], "relaxed_in": "r²SCAN", "starting_structure": "a measured one from the Crystallography Open Database"}, "ground_state": {"method": "r²SCAN", "program": "dft", "energy_above_hull_meV_per_atom": 0, "magnetic_order": "none"}, "notes_on_the_results": {"notes": ["The conductivity would be 26% higher without four-phonon scattering, and unchanged in the relaxation-time approximation.", "Our own correction for the longest sound waves, which phono3py's mesh samples poorly, gives 13% of the conductivity.", "Tunnelling isn't calculated again for the mean values without four-phonon scattering, with one isotope of each element and in grains, but is held at 0.63 W/(m K).", "By the fitted force constants, the lowest optical mode at Γ is 200 cm⁻¹, with 86% of its kinetic energy on F and 10% on Mg; and the lowest mode of the waves that double the cell, at M, is 131 cm⁻¹, with 69% of its kinetic energy on F and 31% on Mg.", "A separate calculation of its harmonic spectrum, by frozen waves, found no imaginary mode at its own wavevectors."]}, "run_times": {"this_property": ["Drawing of randomly displaced supercells: 1 s on 4 vCPUs (AMD EPYC).", "r²SCAN single point, 74 runs: from 5 s (21 atoms, 9 k-points) to 24 s (35 atoms, 18 k-points) on 4 vCPUs (AMD EPYC), summing to 11 min.", "r²SCAN DFPT permittivity and Born charges with their ground state (7 atoms, 128 k-points, further k-points of its own for the field's response): 8 s on 4 vCPUs (AMD EPYC).", "phono3py and FourPhonon, phonon Boltzmann transport with three-phonon scattering and randomly sampled four-phonon processes, after a fit of force constants to given forces (7 atoms, 1,331 three-phonon q-points): 50 s on 16 vCPUs (Intel Xeon).", "Together these used 58 vCPU-minutes."]}}